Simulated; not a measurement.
{"formula": "Cs2Rb2OCl2", "space_group": "I4/mmm", "property": "effective masses", "method": {"name": "r²SCAN+rVV10 without spin–orbit coupling or phonons, as the bare bands' conductivity masses, averaged over each edge's carriers at 300 K", "program": "The DFT code and BoltzTraP2 26.3.1"}, "notes": ["A carrier's mass is the harmonic mean over directions.", "The distance to the next band is the least at one k-point, among the states within 0.1 eV of the edge.", "Values are capped at 50 mₑ. A heavier mass is only rough, and the interpolation's noise can make it far too light.", "The remaining notes are on the crystal's structure and ground state.", "The gap in r²SCAN+rVV10 is typically 20 to 30% too narrow, by our tests."], "caution": "Some of these results are doubtful; see the notes after them.", "values": {"electron_mass_mₑ": 0.46, "electron_masses_by_direction_mₑ": {"in the ab plane": 0.44, "along c": 0.54}, "electron_density_of_states_mass_mₑ": 0.46, "effective_density_of_conduction_states_at_300_K_per_cm3": 7.7e+18, "conduction_bottom_at": "Γ", "distance_to_the_next_conduction_band_eV": 0.83, "hole_mass_mₑ": 1.4, "hole_masses_by_direction_mₑ": {"in the ab plane": 0.94, "along c": "over 50"}, "hole_density_of_states_mass_mₑ": 5.6, "effective_density_of_valence_states_at_300_K_per_cm3": 3.3e+20, "valence_top_at": "Γ", "distance_to_the_next_valence_band_eV": 0.0}, "structure": {"cell": {"a": 5.366, "c": 17.132}, "sites": [["Cs", "4e", 0, 0, 0.1591], ["Rb", "4c", 0, 0.5, 0], ["O", "2a", 0, 0, 0], ["Cl", "4e", 0, 0, 0.3693]], "relaxed_in": "r²SCAN+rVV10", "starting_structure": "a calculated one, made by putting other elements into a structure from the Materials Project or the Crystallography Open Database and relaxing it with the learned potential PET-OMat"}, "ground_state": {"method": "r²SCAN+rVV10", "program": "dft", "energy_above_hull_meV_per_atom": 28, "magnetic_order": "none"}, "notes_on_the_results": {"notes": ["Holes, whose edge lies at Γ: 0.94 mₑ in the ab plane and 110 along c, with a harmonic mean of 1.41. Their density-of-states mass, with all bands and valleys, is 5.61 mₑ. Two bands meet at the edge, to within 5 meV.", "The gap of these bands, 1.16 eV, is well under HSE06's with spin–orbit coupling, 2.08, so their edges may be other states than the real ones, or have other shapes.", "The remaining notes are on the crystal's structure and ground state.", "Another structure of this formula, one from our own calculations in space group Pbam, lies 19 meV per atom below the crystal."], "on_the_method": {"known_error": "These bands' gap is far from HSE06's, which our tests don't cover, and a light band's mass can then be off by a factor of two or more."}}, "run_times": {"this_property": ["r²SCAN+rVV10 single point with band energies, 2 runs (7 atoms, 36 k-points): 9 s (bands at 1 k-point) and 11 s (bands at 30 k-points) on 4 vCPUs (Intel Xeon).", "r²SCAN+rVV10 single point with band energies, 5 runs (7 atoms, 36 k-points): from 6 s (bands at 127 k-points) to 13 s (bands at 320 k-points) on 16 vCPUs (Intel Xeon), summing to 43 s.", "BoltzTraP2, band interpolation and Boltzmann transport (7 atoms, 4 bands, 609 irreducible k-points): 17 s on 4 vCPUs (AMD EPYC).", "Together these used 14 vCPU-minutes."]}}